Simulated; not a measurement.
{"formula": "Rb2Ag2SnCl6", "space_group": "C2/m", "property": "band gap", "method": {"name": "HSE06, without phonons or spin–orbit coupling, but for the values that name the coupling", "program": "dft", "known_error": "In our tests on 80 compounds of Cu or Ag, HSE06 missed the measured gap by 0.35 eV on average, and was usually too narrow."}, "notes": ["The change that spin–orbit coupling makes to the gap is from HSE06 made self-consistent with it.", "Coordinates of k are in the reciprocal axes of the conventional cell."], "structure": {"cell": {"a": 13.979, "b": 7.356, "c": 7.239, "beta": 118.27}, "sites": [["Rb", "4i", 0.2417, 0, 0.6889], ["Ag", "4i", 0.4223, 0, 0.2887], ["Sn", "2a", 0, 0, 0], ["Cl", "4i", 0.2242, 0, 0.123], ["Cl", "8j", 0.0606, 0.257, 0.3221]], "relaxed_in": "r²SCAN+rVV10", "starting_structure": "a calculated one from the Alexandria database"}, "values": {"band_gap_eV": 3.13, "gap_type": "direct", "valence_top_at": "zone-boundary point k = (0, 0, 0.5)", "conduction_bottom_at": "zone-boundary point k = (0, 0, 0.5)", "least_direct_gap_eV": 3.13, "band_gap_with_spin_orbit_eV": 3.1, "least_direct_gap_with_spin_orbit_eV": 3.1}, "ground_state": {"method": "r²SCAN+rVV10", "program": "dft", "energy_above_hull_meV_per_atom": 141, "band_gap_eV": 2.5, "band_gap_with_spin_orbit_eV": 2.47, "magnetic_order": "none"}, "notes_on_the_results": {"notes": ["The valence bands are as high at a point near k = (0, 0.2, 0.5), to within 0.01 eV."]}, "run_times": {"this_property": ["HSE06 single point with band energies, 2 runs (11 atoms): 16 s (30 k-points, bands at 5 k-points) and 29 s (16 k-points, bands at 3 k-points) on 16 vCPUs (Intel Xeon).", "HSE06+SOC single point with band energies (11 atoms, 16 k-points, bands at 3 k-points): 59 s on 16 vCPUs (AMD EPYC).", "Together these used 28 vCPU-minutes."]}}